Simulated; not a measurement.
{"formula": "Sc8SbTe3", "space_group": "Pm", "property": "magnetic moments under pressure", "method": {"name": "r²SCAN, from cells of slightly less and more volume with the shape and atoms relaxed, at 0 K", "program": "dft", "known_error": "In our tests of r²SCAN on three strongly magnetic metals, the net moment's fall with pressure was within 12% of the measured one in two of them, but three times too small in YFe₂, and in 29 crystals whose d ln m/d ln V was 1 or more, another meta-GGA found no magnetic order in half, and typically differed by a factor of two in the rest."}, "notes": ["The values leave out spin–orbit coupling."], "caution": "The crystal's structure or ground state is in some doubt; see the notes after the results.", "values": {"log_moment_slope_with_log_volume": 2.25, "hydrostatic_bulk_modulus_GPa": 72.7}, "structure": {"cell": {"a": 10.717, "b": 4.004, "c": 19.989, "beta": 90.02}, "sites": [["Sc", "1a", 0, 0, 0], ["Sc", "1a", 0.0045, 0, 0.5002], ["Sc", "1a", 0.1467, 0, 0.2657], ["Sc", "1a", 0.284, 0, 0.6111], ["Sc", "1a", 0.3213, 0, 0.4105], ["Sc", "1a", 0.3738, 0, 0.8054], ["Sc", "1a", 0.4122, 0, 0.1669], ["Sc", "1a", 0.5921, 0, 0.6669], ["Sc", "1a", 0.6292, 0, 0.304], ["Sc", "1a", 0.6836, 0, 0.9109], ["Sc", "1a", 0.7189, 0, 0.1113], ["Sc", "1a", 0.8576, 0, 0.7655], ["Sc", "1b", 0.0919, 0.5, 0.3802], ["Sc", "1b", 0.1299, 0.5, 0.7425], ["Sc", "1b", 0.1829, 0.5, 0.1366], ["Sc", "1b", 0.2193, 0.5, 0.9357], ["Sc", "1b", 0.3576, 0.5, 0.2814], ["Sc", "1b", 0.4999, 0.5, 0.0472], ["Sc", "1b", 0.5039, 0.5, 0.5462], ["Sc", "1b", 0.6479, 0.5, 0.7821], ["Sc", "1b", 0.7852, 0.5, 0.4358], ["Sc", "1b", 0.8202, 0.5, 0.6366], ["Sc", "1b", 0.8751, 0.5, 0.243], ["Sc", "1b", 0.9118, 0.5, 0.8802], ["Sb", "1a", 0.1075, 0, 0.8495], ["Sb", "1a", 0.8963, 0, 0.3495], ["Sb", "1b", 0.6078, 0.5, 0.1975], ["Te", "1a", 0.0262, 0, 0.6481], ["Te", "1a", 0.2853, 0, 0.038], ["Te", "1a", 0.7189, 0, 0.5379], ["Te", "1a", 0.9777, 0, 0.148], ["Te", "1b", 0.219, 0.5, 0.5093], ["Te", "1b", 0.3958, 0.5, 0.6985], ["Te", "1b", 0.4779, 0.5, 0.899], ["Te", "1b", 0.5266, 0.5, 0.3988], ["Te", "1b", 0.7856, 0.5, 0.0092]], "relaxed_in": "r²SCAN", "starting_structure": "a guess, made by putting other elements into another crystal's structure, and relaxing or resizing it with learned potentials"}, "ground_state": {"method": "r²SCAN", "program": "dft", "energy_above_hull_meV_per_atom": 0, "magnetic_order": "ferromagnetic", "kind_of_order_is_decided_in_this_method": false}, "notes_on_the_results": {"notes": ["With 2% less and more volume (steps of 0.02 in ln V), and the shape and atoms relaxed, in the same magnetic order, the pressure changes by +1.51 and −1.39 GPa, which is a bulk modulus of 72.7 GPa. Each 1% of volume changes a by 0.30%, b by 0.37% and c by 0.33%, and the angles too.", "The integral of the spin density's size, which is 0.09 μB per atom, changes by −4.97% when squeezed and by +4.02% when stretched, so d ln m/d ln V is 2.25. The net moment changes by −0.044 and +0.034 μB per formula unit.", "The remaining notes are on the crystal's structure and ground state.", "The magnetic order is undecided, since the lowest states are too close to rank with confidence. DFT often gives a metal weak moments that the real one lacks, so this one's may not be real."]}, "run_times": {"this_property": ["r²SCAN relaxation in a fixed cell, 7 runs (36 atoms, 108 k-points, spin-polarised): from 5.7 min (3 steps) to 20 min (4 steps) on 16 vCPUs, summing to 90 min."]}}